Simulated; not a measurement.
{"formula": "RhZn2", "space_group": "Cmcm", "property": "electric field gradients and quadrupole couplings", "method": {"name": "r²SCAN", "program": "dft", "known_error": "In our tests on 74 crystals, 83 quadrupole couplings of various elements lay typically 10% from the measured ones, and within 25% four times in five, though small ones can be far off."}, "notes": ["The gradients are for atoms at rest. Vzz is the tensor's principal value of largest size. A coupling is the size of eQVzz/h, for the isotope's tabulated quadrupole moment Q (Stone, IAEA, INDC(NDS)-0833, 2021). A site's number counts its element's sites in the structure's order."], "caution": "Some of these results are doubtful; see the notes after them.", "structure": {"cell": {"a": 3.001, "b": 12.97, "c": 4.143}, "sites": [["Rh", "4c", 0, 0.1016, 0.25], ["Zn", "4c", 0, 0.4354, 0.25], ["Zn", "4c", 0, 0.767, 0.25]], "relaxed_in": "r²SCAN", "starting_structure": "a calculated one from the Alexandria database"}, "values": {"sites": {"Rh": {"Vzz_1e21_V_per_m2": -3.8, "asymmetry": 0.71}, "Zn1": {"Vzz_1e21_V_per_m2": -2.54, "asymmetry": 0.98, "isotope": "67Zn", "quadrupole_coupling_size_MHz": 7.5, "highest_NQR_line_MHz": 1.99}, "Zn2": {"Vzz_1e21_V_per_m2": 4.43, "asymmetry": 1.0, "isotope": "67Zn", "quadrupole_coupling_size_MHz": 13.1, "highest_NQR_line_MHz": 3.46}}}, "ground_state": {"method": "r²SCAN", "program": "dft", "energy_above_hull_meV_per_atom": 0, "magnetic_order": "none"}, "notes_on_the_results": {"notes": ["At Rh, a coarser mesh of k-points may change the gradient by up to a quarter, or by 0.04 × 10²¹ V/m² where it is small.", "Where the asymmetry is near 1, Vzz's sign and axis say little."]}, "run_times": {"this_property": ["r²SCAN single point with electric field gradients (6 atoms, 4,860 k-points): 19 s on 16 vCPUs (AMD EPYC).", "r²SCAN single point with electric field gradients (6 atoms, 2,250 k-points): 32 s on 4 vCPUs (AMD EPYC).", "Together these used 7.2 vCPU-minutes."]}}